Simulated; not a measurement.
{"property": "binding energies and charge levels of a defect pair", "host": "wurtzite ZnO", "formula": "ZnO", "space_group": "P6_3mc", "defect": "Sn on a site of Zn next to Sn on a site of Zn", "symbol": "Sn_Zn–Sn_Zn", "method": "The defects' values and the gaps are calculated by DFT, and not measured. The main ones are the hybrid HSE06's, with PBE0's and r²SCAN's beside them where those were obtained. The program is the DFT code, a plane-wave PAW code, at 420 eV, with one mean-value k-point in each supercell. In every functional the cell is held at r²SCAN's lattice, and the host's sites and the distances between them are r²SCAN's. At each charge r²SCAN relaxed many starts in the small cell (sites, bonds made or broken, spins and random moves), and the best of those in the main cell. HSE06 then relaxed the best few at the charges that might be stable, with further starts where a carrier might settle on one atom. PBE0, whose gap is wider, relaxed HSE06's lowest states again. Charged cells have Kumagai and Oba's correction (Phys. Rev. B 89, 195205), by our own code, with the static permittivity. Band edges are the perfect crystal's in the same functional, a hybrid's from a coarse mesh plus r²SCAN's change to a fine one, and they aren't shifted to the measured gap. As a check of the size, r²SCAN's lowest structures were relaxed again in the large cell. There is no spin–orbit coupling, dispersion term or vibrational energy. Each run's spin is collinear and fixed. Open shells with no net spin were tried only on dangling bonds in a covalent crystal, or where some moments had turned over by themselves. Holes on separate anions were mostly tried only with parallel spins, so their net spin is undecided.", "known_error": "Against 60 measured levels of pairs, most of them in Si and none a deep one in an oxide, this method's HSE06 missed by 0.09 eV on average and by at most 0.42, so close levels or spins may be in the wrong order, and 14 of the 60 came out metastable or at or beyond a band's edge. Against 18 measured binding energies HSE06 missed by 0.21 eV on average and by at most 0.74, nearly always binding too strongly. Other functionals' values weren't checked against measurements. Levels in wide-gap oxides and nitrides are probably less sure, since they move with the share of exact exchange. The large cell moved about 95% of r²SCAN's levels and bindings by 0.09 eV or less, though it tends to move a layered host's further. Searching 61 defects again, with three times the random moves, found a lower state in HSE06 for 5 of them, by 0.2 to 0.5 eV, and at 7 of 183 stable charges.", "definitions": "The two parts are nearest neighbours of their kinds of site, and an interstitial lies beside its partner or on an atom beside it. A binding energy is the separate parts' energy less the pair's, so it's positive where they attract. At a fixed charge the parts share it in the cheapest way that their counted states allow, which may leave a hole (h⁺) or an electron (e⁻) to the crystal. At a given Fermi level each has its own stable charge, and electrons come and go at that level. A neutral defect is the lowest of its neutral state and its charged ones with their carriers given to the crystal, at the band's edge or self-trapped. Each charge has the lowest sites, shape and spin that were found for it, so a level may join states on unlike sites. Levels are thermodynamic. Stable charges, structures and unlabelled values are HSE06's. A level at or just beyond an edge is of a localised state, and may lie inside the real gap, above all where HSE06's is too narrow. Another functional's values are for the same charges, from its own valence band, and may lie outside its own gap. They're left out where no such state was obtained in it, or its lowest isn't counted. A state isn't counted if a carrier has over 30% of its weight spread on the far half of the atoms, so shallow, hydrogen-like levels are missing, and such a donor or acceptor shows as charged across the gap. Nor is one in which the host breaks down at an extreme charge, by joining its anions with more holes than the parts bring or by further atoms leaving their sites, though most that have a milder charge's shape do count, as do most pairs with v_O at +2. Such states weren't searched in full. A state's energy is its cell's less the perfect cell's, with its electrons exchanged at the valence band's top and no reservoir for its atoms. Its nearest atoms are in Å from its middle. An atom's moment is the spin in its share of the cell, which can be a neighbour's dangling bond's. A small v is a vacancy.", "notes_with_values_in_HSE06_unless_they_name_another_method": ["Some of these results are doubtful; see the notes after them."], "band_gap_eV": {"HSE06": 2.53, "PBE0": 3.21, "r2SCAN": 1.24}, "binding_energies": {"at_fixed_charge": [{"reaction": "Sn_Zn(+2) + Sn_Zn(+2) → Sn_Zn–Sn_Zn(+4)", "binding_eV": {"HSE06": -1.47, "PBE0": -1.47, "r2SCAN": -1.45, "r2SCAN_in_the_large_cell": -1.64}}, {"reaction": "Sn_Zn(+1) + Sn_Zn(+1) → Sn_Zn–Sn_Zn(+2)", "binding_eV": {"HSE06": 0.14, "PBE0": 0.16, "r2SCAN": -0.08, "r2SCAN_in_the_large_cell": -0.18}}], "by_fermi_level_in_HSE06": [{"fermi_level": "the valence band's top", "reaction": "Sn_Zn(+2) + Sn_Zn(+2) → Sn_Zn–Sn_Zn(+4)", "binding_eV": {"HSE06": -1.47}}, {"fermi_level": "mid-gap", "reaction": "Sn_Zn(+2) + Sn_Zn(+2) → Sn_Zn–Sn_Zn(+4)", "binding_eV": {"HSE06": -1.47}}, {"fermi_level": "the conduction band's bottom", "reaction": "Sn_Zn(+1) + Sn_Zn(+1) → Sn_Zn–Sn_Zn(+2)", "binding_eV": {"HSE06": 0.14}}], "between_neutral_defects_in_HSE06": {"binding_eV": {"HSE06": 0.14}, "with_their_carriers_in_the_crystal": ["Sn_Zn–Sn_Zn(+2)", "Sn_Zn(+1)"]}, "further_apart_in_r2SCAN": {"charge": 4, "about": "Some pairings beyond nearest neighbours, on the nearest pair's kinds of site, each relaxed once at its spin, with no search. A negative energy means that it's bound more strongly.", "pairings": [{"sites_apart_Å": 4.56, "energy_above_the_nearest_pair_eV": {"r2SCAN": -0.19}}, {"sites_apart_Å": 4.56, "energy_above_the_nearest_pair_eV": {"r2SCAN": -0.17}}, {"sites_apart_Å": 4.56, "energy_above_the_nearest_pair_eV": {"r2SCAN": -0.14}}, {"sites_apart_Å": 4.56, "energy_above_the_nearest_pair_eV": {"r2SCAN": -0.11}}]}}, "stable_charges_in_HSE06": [4, 2], "charge_transition_levels": [{"transition": "(+4/+2)", "above_valence_band_eV": {"HSE06": 1.51, "PBE0": 1.88, "r2SCAN": 0.56, "r2SCAN_in_the_large_cell": 0.45}, "below_conduction_band_in_HSE06_eV": 1.02}], "levels_of_metastable_charges_between": [{"transition": "(+4/+3)", "above_valence_band_eV": {"HSE06": 1.53, "PBE0": 1.91, "r2SCAN": 0.52, "r2SCAN_in_the_large_cell": 0.43}, "below_conduction_band_in_HSE06_eV": 1.0}, {"transition": "(+3/+2)", "above_valence_band_eV": {"HSE06": 1.49, "PBE0": 1.86, "r2SCAN": 0.6, "r2SCAN_in_the_large_cell": 0.47}, "below_conduction_band_in_HSE06_eV": 1.04}], "levels_at_or_just_beyond_an_edge_in_HSE06": [{"transition": "(+2/0)", "above_valence_band_eV": {"HSE06": 2.67, "PBE0": 3.05, "r2SCAN": 1.66, "r2SCAN_in_the_large_cell": 1.62}, "below_conduction_band_in_HSE06_eV": -0.14, "below_conduction_band_in_PBE0_eV": 0.16}], "parts_alone": {"Sn_Zn": {"stable_charges_in_HSE06": [2, 1], "charge_transition_levels": [{"transition": "(+2/+1)", "above_valence_band_eV": {"HSE06": 2.31, "PBE0": 2.7, "r2SCAN": 1.24, "r2SCAN_in_the_large_cell": 1.18}, "below_conduction_band_in_HSE06_eV": 0.22}], "levels_at_or_just_beyond_an_edge_in_HSE06": [{"transition": "(+1/0)", "above_valence_band_eV": {"HSE06": 2.59, "PBE0": 2.96, "r2SCAN": 1.53, "r2SCAN_in_the_large_cell": 1.42}, "below_conduction_band_in_HSE06_eV": -0.06, "below_conduction_band_in_PBE0_eV": 0.25}]}}, "states": [{"method": "HSE06", "charge": 4, "stable_for_fermi_levels_eV": [0.0, 1.51], "net_spin_μB": 0, "structure": "One Sn lies 0.36 Å from a 4-fold site of Zn, with 5 O at 1.96 to 2.14 Å. One Sn lies on a 4-fold site of Zn, with 4 O at 1.95 to 2.00 Å. Those two atoms are 3.44 Å apart. Of the host's other atoms, these have drawn apart: O–Zn from 1.98 to 3.13 Å.", "energy_eV": {"HSE06": -5422.631}, "of_which_Kumagai_Oba_correction_eV": 3.448, "nearest_atoms": ["Sn 0.00 -0.95 -1.43", "Sn 0.00 0.95 1.43", "O 1.63 1.89 0.91", "O -1.63 1.89 0.91", "O 1.70 -1.92 -1.62", "O -1.70 -1.92 -1.62", "O 0.00 0.91 3.40", "O 0.00 1.02 -1.48", "O 0.00 -0.91 0.71", "O 0.00 -0.90 -3.55"], "next_state_found": {"method": "HSE06", "higher_by_eV": {"HSE06": 0.23}, "net_spin_μB": 0, "structure": "One Sn lies on a 4-fold site of Zn, with 4 O at 1.94 to 1.98 Å. One Sn lies 0.31 Å from a 4-fold site of Zn, with 5 O at 1.96 to 2.15 Å. Those two atoms are 3.43 Å apart. Of the host's other atoms, these have drawn apart: Zn–O from 1.98 to 3.19 Å."}}, {"method": "HSE06", "charge": 3, "stable_for_fermi_levels_eV": null, "net_spin_μB": 1, "structure": "One Sn lies 0.41 Å from a 4-fold site of Zn, with 5 O at 1.97 to 2.15 Å. One Sn lies on a 4-fold site of Zn, with 4 O at 2.01 to 2.10 Å. Those two atoms are 3.53 Å apart. Of the host's other atoms, these have drawn apart: O–Zn from 1.98 to 2.99 Å. Its largest moments, in μB, are 0.22 on Sn, 0.11 on O and 0.11 on O.", "energy_eV": {"HSE06": -5421.101}, "of_which_Kumagai_Oba_correction_eV": 2.126}, {"method": "HSE06", "charge": 2, "stable_for_fermi_levels_eV": [1.51, 2.53], "net_spin_μB": 0, "structure": "One Sn lies on a 4-fold site of Zn, with 4 O at 2.01 to 2.14 Å. One Sn lies on a 4-fold site of Zn, with 4 O at 2.01 to 2.14 Å. Those two atoms are 2.84 Å apart.", "energy_eV": {"HSE06": -5419.61}, "of_which_Kumagai_Oba_correction_eV": 1.155, "nearest_atoms": ["Sn -1.42 0.00 0.00", "Sn 1.42 0.00 0.00", "O -3.11 -0.91 -0.58", "O 3.11 -0.91 -0.58", "O -1.68 1.90 -0.68", "O 1.68 1.90 -0.68", "O -1.66 -0.06 2.03", "O 1.67 -0.05 2.03", "O 0.00 -1.33 -0.88"], "next_state_found": {"method": "HSE06", "higher_by_eV": {"HSE06": 0.05}, "net_spin_μB": 0, "structure": "One Sn lies 0.50 Å from a 4-fold site of Zn, with 5 O at 1.98 to 2.17 Å. One Sn lies on a 4-fold site of Zn, with 4 O at 2.09 to 2.50 Å. Those two atoms are 3.66 Å apart. Of the host's other atoms, these have drawn apart: O–Zn from 1.98 to 2.82 Å."}}, {"method": "HSE06", "charge": 1, "stable_for_fermi_levels_eV": null, "net_spin_μB": 1, "structure": "One O lies between the sites, with 2 Zn at 1.94 Å and 1 Sn at 1.99 Å. One Sn lies on a 4-fold site of Zn, with 3 O at 2.09 Å. One Sn lies on a 4-fold site of Zn, with 4 O at 1.99 to 2.13 Å. A 4-fold site of O is empty, 1.01 Å from the O, 1.82 Å from the Sn and 2.00 Å from the Sn. Its largest moments, in μB, are 0.24 on Sn and 0.16 on O.", "energy_eV": {"HSE06": -5416.84}, "of_which_Kumagai_Oba_correction_eV": 0.409}, {"method": "HSE06", "charge": 0, "stable_for_fermi_levels_eV": null, "net_spin_μB": 0, "structure": "One Sn lies on a 4-fold site of Zn, with 4 O at 2.10 to 2.70 Å. One Sn lies 0.54 Å from a 4-fold site of Zn, with 4 O at 2.03 to 2.22 Å. Those two atoms are 3.65 Å apart.", "energy_eV": {"HSE06": -5414.26}, "of_which_Kumagai_Oba_correction_eV": 0}], "search": {"charges_tried": [-2, -1, 0, 1, 2, 3, 4], "r2SCAN_relaxations_in_the_small_cell": 319, "r2SCAN_relaxations_in_the_main_cell": 38, "HSE06_relaxations": 17}, "host_crystal": {"lattice": "relaxed in r²SCAN", "primitive_cell_Å": ["3.2351 0.0000 0.0000", "-1.6176 2.8017 0.0000", "0.0000 0.0000 5.2112"], "atoms_Å": ["Zn 0.0000 1.8678 5.2096", "Zn 1.6176 0.9339 2.6040", "O 0.0000 1.8678 1.9767", "O 1.6176 0.9339 4.5823"], "static_permittivity_in_r2SCAN_xx_yy_zz": [8.8, 8.8, 9.7], "supercells": {"small": {"atoms": 72, "nearest_image_Å": 10}, "main": {"atoms": 140, "nearest_image_Å": 12.4, "matrix": [[2, 4, -1], [1, -3, -1], [-4, -3, -1]], "k_point": [0.23, -0.23, 0.25]}, "large": {"atoms": 280, "nearest_image_Å": 16}}}, "notes_on_the_results": {"notes_with_values_in_HSE06_unless_they_name_another_method": ["Sn_Zn–Sn_Zn(+4) has a charge correction of 3.4 eV, so its energy is less sure.", "Sn_Zn–Sn_Zn(+4) fits a point charge poorly, so its correction may be off by 0.2 eV, by a rough estimate."]}, "run_times": ["search of many r²SCAN relaxations, four at a time, in the small cell, 9 runs (72 atoms): 473 to 958 s each on 16 vCPUs (AMD EPYC).", "r²SCAN relaxation, in the main cell, 43 runs: 38 to 390 s each on 8 vCPUs (AMD EPYC, Intel Xeon).", "HSE06 band edges, in the primitive cell (4 atoms): 8 s on 32 vCPUs (AMD EPYC).", "r²SCAN band edges, in the primitive cell, 2 runs (4 atoms): 5 to 10 s each on 32 vCPUs (AMD EPYC).", "HSE06 relaxation, in the main cell, 18 runs: 5 to 15 s each on one H100.", "r²SCAN relaxation, in the large cell: 57 s on 32 vCPUs (AMD EPYC).", "r²SCAN relaxation, in the large cell, 4 runs: 5 to 8 s each on one H100.", "PBE0 relaxation, in the main cell, 5 runs: 5 to 10 s each on one H100.", "PBE0 band edges, in the primitive cell (4 atoms): 7 s on 32 vCPUs (AMD EPYC)."]}